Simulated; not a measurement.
{"formula": "NiV11O18", "space_group": "P1", "property": "plasma frequency and Fermi velocity", "method": {"name": "r²SCAN+U (U = 2.4 eV on Ni and 1 eV on V)", "program": "The DFT code and BoltzTraP2 26.3.1", "known_error": "In our tests on 28 metals, its plasma frequencies missed the measured ones by 13% in the median and were mostly too high, most of all in the magnets Fe and FeSn, at 1.7 and 2.6 times the measured."}, "notes": ["BoltzTraP2 interpolated the bands from 1029 irreducible k-points. The sums over the Fermi surface are at 300 K, without spin–orbit coupling. The plasma frequency is Drude's, unscreened. All electrons are taken to have one mean free path λ, which isn't calculated. Correlations that make electrons heavier are left out.", "These figures depend on the U, and this method can leave a real Mott insulator metallic.", "These are the figures of the magnetic order that is given, and can change much with that order.", "The remaining notes are on the crystal's structure and ground state.", "r²SCAN+U can choose the wrong magnetic order, or give one to a crystal that really has none."], "caution": "The crystal's structure or ground state is in some doubt; see the notes after the results.", "structure": {"cell": {"a": 5.457, "b": 7.411, "c": 8.701, "alpha": 113.05, "beta": 105.45, "gamma": 96.49}, "sites": [["Ni", "1a", 0.0083, -0.0025, -0.0008], ["V", "1a", 0.2623, 0.3632, 0.3283], ["V", "1a", 0.2654, 0.8672, 0.3309], ["V", "1a", 0.3354, 0.3331, 0.6662], ["V", "1a", 0.3383, 0.8335, 0.6662], ["V", "1a", 0.6031, 0.7034, -0.0008], ["V", "1a", 0.6037, 0.1933, 0.9966], ["V", "1a", 0.6659, 0.6621, 0.3297], ["V", "1a", 0.6652, 0.1638, 0.3324], ["V", "1a", 0.9332, 0.5351, 0.6672], ["V", "1a", 0.9343, 0.031, 0.6673], ["V", "1a", 1.0009, 0.4985, 0.9974], ["O", "1a", 0.0015, 0.3095, 0.1035], ["O", "1a", 0.031, 0.3288, 0.764], ["O", "1a", 0.0265, 0.329, 0.4626], ["O", "1a", 0.2343, 0.0313, 0.5621], ["O", "1a", 0.2425, 0.0379, 0.866], ["O", "1a", 0.268, 0.0646, 0.2384], ["O", "1a", 0.3416, 0.641, 0.7687], ["O", "1a", 0.3617, 0.6622, 0.1246], ["O", "1a", 0.3656, 0.6604, 0.4318], ["O", "1a", 0.5628, 0.3663, 0.535], ["O", "1a", 0.5692, 0.3661, 0.2256], ["O", "1a", 0.596, 0.3961, 0.8957], ["O", "1a", 0.6722, 0.9653, 0.4355], ["O", "1a", 0.687, 0.9952, 0.1043], ["O", "1a", 0.6958, 0.9999, 0.7906], ["O", "1a", 0.8983, 0.6937, 0.8935], ["O", "1a", 0.9023, 0.7024, 0.2049], ["O", "1a", 0.9289, 0.7244, 0.5622]], "relaxed_in": "r²SCAN+U (U = 2.4 eV on Ni and 1 eV on V)", "starting_structure": "a calculated one from the Materials Project"}, "values": {"plasma_frequency_eV": 0.85, "rms_fermi_velocity_1e5_m_per_s": 1.1, "resistivity_times_mean_free_path_1e-16_ohm_m2": 78.8, "lowest_plasma_frequency_eV": 0.78, "highest_plasma_frequency_eV": 0.94, "resistivity_times_mean_free_path_along_best_axis_1e-16_ohm_m2": 64.8, "resistivity_times_mean_free_path_along_worst_axis_1e-16_ohm_m2": 93.6, "spin_polarisation_of_current_percent": 100}, "ground_state": {"method": "r²SCAN+U", "program": "dft", "energy_above_hull_meV_per_atom": 15, "magnetic_order": "ferrimagnetic", "kind_of_order_is_decided_in_this_method": false}, "notes_on_the_results": {"notes": ["The plasma frequency is 0.94 eV at 11° from a, 0.82 at 8° from the normal to the ac plane and 0.78 at 28° from c, with a root mean square of 0.85.", "The resistivity times λ is 64.8 × 10⁻¹⁶ Ω m² at 13° from a, 83.8 at 3° from the normal to the ac plane and 93.6 at 28° from c, with a harmonic mean of 78.8.", "The mean plasma frequency is 0.85 eV for the majority spin and 0.00 eV for the minority spin, which add in squares. In these sums the two spins have 0.23 and 0.00 states per eV and atom. With one relaxation time, the current's spin polarisation is 100%, in favour of the majority spin.", "The remaining notes are on the crystal's structure and ground state.", "The lowest calculated mixture of competing phases rests on the fitted energy of Ni, with which that metal's compounds are usually off by 0.1 eV for each of its atoms, and seldom by over 0.3. Alloys and other metal-rich compounds of Ni are left out in r²SCAN+U, and one of them might lower the mixture.", "The magnetic order is undecided, since the lowest states are too close to rank with confidence.", "The gap depends on the order: in r²SCAN+U and on the same k-points, another state, with opposed spins and no net moment, has a gap of 0.26 eV.", "The crystal comes out as a metal with its U, which suits insulators: a U favours moments, and an order of charges or orbitals that would open a gap can be missed."]}, "run_times": {"this_property": ["r²SCAN+U single point with band energies, 7 runs (30 atoms, 324 k-points, spin-polarised): from 4.0 min (bands at 152 k-points) to 6.3 min (bands at 388 k-points) on 16 vCPUs (AMD EPYC), summing to 36 min.", "BoltzTraP2, band interpolation and Boltzmann transport, 3 runs (30 atoms, 10 bands): from 4 s (152 irreducible k-points) to 7 s (1,029 irreducible k-points) on 4 vCPUs (AMD EPYC), summing to 15 s.", "Together these used 9.7 vCPU-hours."]}}